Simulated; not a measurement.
{"formula": "Sc2Rh6C", "space_group": "Fm-3m", "property": "Bader charges", "method": {"name": "r²SCAN, with Bader's analysis of the density", "program": "our DFT code", "known_error": "In our tests on over 100 crystals, our DFT code's and VASP's mean charges of an element differed by 0.01 e in the median, and by about 0.3 e at most, in perchlorates, where our DFT code's match a calculation with all the electrons."}, "notes": ["A Bader charge is not an oxidation state: in a salt it's usually smaller, and in an alloy it also counts how the atoms share the space.", "Our own script averages the atoms' charges, and gives any maximum of the density on a bond between two like atoms of a non-metal or metalloid to those atoms.", "Electrons between the atoms, as in an electride, count as an atom's unless the density has a maximum there."], "structure": {"cell": {"a": 7.936}, "sites": [["Sc", "8c", 0.25, 0.25, 0.25], ["Rh", "24e", 0.2555, 0, 0], ["C", "4a", 0, 0, 0]], "relaxed_in": "r²SCAN", "starting_structure": "a calculated one, made by putting other elements into a structure from the Materials Project or the Crystallography Open Database and relaxing it with the learned potential PET-OMat"}, "values": {"mean_charges_e": {"Sc": 1.63, "Rh": -0.43, "C": -0.67}, "mean_basin_volumes_Å3": {"Sc": 9.6, "Rh": 16.5, "C": 6.9}}, "ground_state": {"method": "r²SCAN", "program": "our DFT code", "energy_above_hull_meV_per_atom": 0, "magnetic_order": "none"}, "run_times": {"this_property": ["Our DFT code, r²SCAN single point with Bader charges (9 atoms, 9×9×9 k-mesh): 13 s on 4 vCPUs (AMD EPYC)."]}}